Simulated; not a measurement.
{"formula": "Sc2FeGe2", "space_group": "Pbam", "property": "band gap", "method": {"name": "HSE06, without phonons or spin–orbit coupling", "program": "dft", "known_error": "In our tests HSE06 closed several narrow gaps, of up to 0.3 eV, and an optical one of 0.75 eV. A zero can also be false where the real crystal has a lower symmetry."}, "notes": ["The remaining notes are on the crystal's structure and ground state.", "r²SCAN puts the magnetic metals Cr, Fe and Co too low in energy beside many of their compounds, so one that has been made can seem unstable, most of all where that element is among its competing phases.", "r²SCAN can give a metal moments that are too large, or that the real one lacks, and can choose the wrong order."], "caution": "The crystal's structure or ground state is in some doubt; see the notes after the results.", "values": {"band_gap_eV": 0.0}, "structure": {"cell": {"a": 6.425, "b": 6.624, "c": 4.091}, "sites": [["Sc", "4g", 0.1933, 0.35, 0], ["Fe", "2b", 0, 0, 0.5], ["Ge", "4h", 0.1344, 0.6411, 0.5]], "relaxed_in": "r²SCAN", "starting_structure": "a calculated one from the Alexandria database"}, "ground_state": {"method": "r²SCAN", "program": "dft", "energy_above_hull_meV_per_atom": 74, "band_gap_eV": 0.0, "magnetic_order": "antiferromagnetic"}, "notes_on_the_results": {"notes": ["The remaining notes are on the crystal's structure and ground state.", "The crystal's relaxation began in space group P4/mbm with 10 atoms in the primitive cell, and didn't keep that symmetry.", "Another structure of this formula, one built by analogy with a form of Sc₂FeSi₂, in space group C2/m, lies 30 meV per atom below the crystal.", "The pattern of the opposed spins is in doubt, since the order that was lowest in rougher runs seems to lack a change of structure by which the ground state gained.", "Against the structure on which the magnetic orders were first compared, the lowest one's relaxation strains the crystal by up to 2.4% and shifts atoms by up to 0.20 Å."]}, "run_times": {"this_property": ["HSE06 single point with band energies (10 atoms, 108 k-points, bands at 5 k-points, spin-polarised): 2.0 min on 16 vCPUs (Intel Xeon).", "HSE06 single point (10 atoms, 108 k-points, spin-polarised): 54 s on 16 vCPUs (AMD EPYC).", "Together these used 46 vCPU-minutes."]}}